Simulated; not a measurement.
{"formula": "Ba3Sr3Bi2N2", "space_group": "P6_3/mmc", "property": "band gap", "method": {"name": "HSE06, without phonons or spin–orbit coupling, but for the values that name the coupling", "program": "dft", "known_error": "In our tests on 56 compounds of Tl, Pb or Bi, HSE06 without spin–orbit coupling missed the measured gap by 0.5 eV on average, and was usually too wide."}, "notes": ["The change that spin–orbit coupling makes to the gap is from HSE06 made self-consistent with it.", "In our tests on 16 gaps under 4 eV, HSE06 with the coupling was 0.2 eV narrower than measured on average, and it can be 1 eV narrower in an ionic crystal.", "The remaining notes are on the crystal's structure and ground state.", "The ground state's two gaps alone don't show whether spin–orbit coupling has inverted the bands."], "values": {"band_gap_eV": 1.31, "gap_type": "direct", "valence_top_at": "Γ", "conduction_bottom_at": "Γ", "least_direct_gap_eV": 1.31, "band_gap_with_spin_orbit_eV": 0.95, "least_direct_gap_with_spin_orbit_eV": 0.95}, "structure": {"cell": {"a": 7.496, "c": 12.632}, "sites": [["Ba", "6h", 0.8261, 0.6522, 0.25], ["Sr", "6g", 0.5, 0, 0], ["Bi", "2a", 0, 0, 0], ["Bi", "2c", "1/3", "2/3", 0.25], ["N", "4f", "1/3", "2/3", 0.6143]], "relaxed_in": "r²SCAN+rVV10", "starting_structure": "a calculated one from the Materials Project"}, "ground_state": {"method": "r²SCAN+rVV10", "program": "dft", "energy_above_hull_meV_per_atom": 11, "band_gap_eV": 0.98, "band_gap_with_spin_orbit_eV": 0.72, "magnetic_order": "none"}, "run_times": {"this_property": ["HSE06 single point with band energies (20 atoms, 48 k-points, bands at 3 k-points): 25 s on 32 vCPUs (AMD EPYC).", "HSE06 single point with band energies (20 atoms, 18 k-points, bands at 1 k-point): 25 s on 16 vCPUs (AMD EPYC).", "HSE06+SOC single point (20 atoms, 18 k-points): 95 s on 32 vCPUs (AMD EPYC).", "Together these used 71 vCPU-minutes."]}}